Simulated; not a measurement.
{"step": "H2* → 2 H*", "face": "TiN(100)", "about": "Part of a network of reactions for the thermal atomic layer deposition of TiN on itself. The slab was cut from the crystal at rev-vdW-DF2's lattice (a = 4.230 Å), and is 6.4 Å thick, with its lowest 50% of atoms held and N and Ti outermost. In rev-vdW-DF2 it had the lowest surface energy of 6 endings with the film's own formula, of 6 low-index faces that aren't polar, each in its smallest cell. In rev-vdW-DF2's tests of this slab with Cl, CO and an adatom, a finer k-mesh than the energies' moved an energy of adsorption by up to 0.03 eV (1.4%), a wider cell (where the site was the same) by 0.010 eV (0.5%), and more held layers by 0.12 eV (6.2%), where the percentages are of those energies' mean size. Its low work function can bring the program's warning of density in the vacuum, but 7.5 Å more vacuum moved the energies of NH₃, NH₂ and Br by under 0.001 eV (0.1% of their binding). Vibrations are taken on a rigid slab, so by the reduced mass the stretch of a bond to one of its N, other than H's, can be a quarter or more too low.", "method": "Plane-wave PAW DFT in our DFT code. rev-vdW-DF2 made the structures and vibrations, from starts that learned potentials proposed, and r²SCAN+rVV10, optB88-vdW and RPBE are single points on those structures. optB88-vdW is close kin to rev-vdW-DF2, so their agreement shows little, and RPBE has no dispersion, so it binds large fragments too weakly. A star marks what is adsorbed. Each fragment is alone in its cell on a clean face, where a film that grows is crowded and rough. Energies are electronic, with no zero-point energy unless they say so. The slab is Ti48N48, with its lowest 48 atoms held, in a cell of 1.07 nm² by 22.5 Å, with a dipole correction. Its k-mesh is 2×2 shifted for structures and 3×3 for energies, which are extrapolated from a Gaussian smearing of 0.2 eV. Each energy had a search for lower electronic states. rev-vdW-DF2's also tested for a magnet, and the other methods have spin only where it found one. Wavenumbers are with the slab held still, so by the reduced mass the stretch of a bond to one of its atoms is too low, by up to about half where that atom is much the lighter. Reactants and products are each at their lowest found, and apart, from runs that aren't among those timed here. For a metal complex that any cycle doses, a whole silane, H2, O2, O3 and N2O, that is only among the forms in which it lands from the gas. Free molecules and solids were relaxed in rev-vdW-DF2 too, in cells and meshes of their own, and each method has one cutoff for them and the slab. Atoms count as bonded within 1.22 times the sum of their covalent radii plus 0.1 Å, and hollows of different stacking aren't told apart.", "search": "The learned potential PET-MAD began 18 scans and 40 guesses with the bonds half made, and refined the lowest, which it also tried at 24 other places. Another learned potential climbed from 32 copies of the lowest tops. DFT tried 1 of the lowest paths, and a lower one may exist. Moves between sites and conformers are taken to be faster than the step. One calculator jumped between all these structures, which is the likely cause of any warning on its trajectory's energy.", "known_errors": ["Against 15 barriers of small molecules on Ru, Rh, Ir and NiAl, derived from measurements (three are those of functionals that match molecular beams, one of them RPBE), the mean absolute error was 0.41 eV (46% of the mean size) in rev-vdW-DF2, 0.50 (55%) in r²SCAN+rVV10, 0.35 (39%) in optB88-vdW and 0.16 (18%) in RPBE. On average rev-vdW-DF2 put the 7 from the gas 0.56 eV (77%) too low, the 5 splittings on the surface 0.29 eV (31%) too low and the 3 recombinations 0.28 eV (22%) too high. In rev-vdW-DF2, 29 differences between them of over 0.2 eV (0.87 on average) were 58% off, and 86% had the right sign. So rev-vdW-DF2 missed our pass mark (0.2 eV and 25%, with differences under 50% off and 85% right in sign). RPBE met it. Trends between faces are barely tested. No measured case had a halogen, a precursor or a large ligand, or was on Mo or a silicide.", "A random 162 steps were searched again on PET-MAD alone, about three times as hard and from another seed. In rev-vdW-DF2 its top was over 0.1 eV lower (about 14% of a typical barrier) in 24, and that much higher in 11. Only 10 of the lower ones were converged saddles that lead to the products, and those were at most 0.5 eV lower.", "As a test of the program alone, VASP made r²SCAN+rVV10 single points on the same structures for 1099 steps of smaller fragments without spin. Its barriers differed from our DFT code's by a mean 0.004 eV (0.6% of their mean size), and by at most 0.03."], "outcome": "The top is a saddle that was converged on DFT's forces, with a negative curvature along its mode. DFT relaxations from its two sides gave the structures before and after it. Those could stop at 0.05 eV/Å, so either may be a shelf and no true minimum.", "top_above_the_reactants_eV": {"rev-vdW-DF2": 0.89, "r²SCAN+rVV10": 0.85, "optB88-vdW": 0.94, "RPBE": 0.94, "range": "0.09 eV, 10% of their mean size (0.09 eV without RPBE)"}, "top_above_the_free_molecule_eV": {"rev-vdW-DF2": 0.77, "r²SCAN+rVV10": 0.68, "optB88-vdW": 0.81, "RPBE": 1.01, "range": "0.33 eV, 40% of their mean size (0.13 eV without RPBE)", "signs": "agree"}, "reaction_energy_eV": {"rev-vdW-DF2": 0.61, "r²SCAN+rVV10": 0.36, "optB88-vdW": 0.51, "RPBE": 0.54, "range": "0.25 eV, 50% of their mean size (0.25 eV without RPBE)", "signs": "agree"}, "rates": {"about": "By transition-state theory, at kT/h over the highest in free energy of the top and the two sides, with no tunnelling, diffusion or count of equivalent paths. Where two fragments meet, a constant is per site, and is to be multiplied by both coverages. The adsorbate's atoms vibrate harmonically on a rigid slab, with imaginary modes and those under 50 cm⁻¹ raised to that, which understates the entropy of what is loosely bound.", "°C": [200, 300, 400], "forward": {"rev-vdW-DF2_zero_point_change_to_the_top_eV": -0.02, "rev-vdW-DF2_prefactor_over_the_top_at_300_°C_per_s": "5.4e+11", "log10_rate_constant_per_s": {"rev-vdW-DF2": [2.6, 4.2, 5.2], "r²SCAN+rVV10": [3.1, 4.5, 5.5], "optB88-vdW": [2.1, 3.7, 4.8], "RPBE": [2.1, 3.7, 4.8], "range": [1.0, 0.8, 0.7], "range_without_RPBE": [1.0, 0.8, 0.7]}}, "backward": {"rev-vdW-DF2_zero_point_change_to_the_top_eV": 0.04, "rev-vdW-DF2_prefactor_over_the_top_at_300_°C_per_s": "4.5e+12", "log10_rate_constant_per_s": {"rev-vdW-DF2": [9.3, 9.9, 10.3], "r²SCAN+rVV10": [7.1, 8.0, 8.7], "optB88-vdW": [7.6, 8.5, 9.1], "RPBE": [8.1, 8.9, 9.4], "range": [2.2, 1.9, 1.6], "range_without_RPBE": [2.2, 1.9, 1.6]}}, "from_the_gas": {"about": "Of an ideal gas that is trapped at every collision, and then either leaves or takes this step, on 15 sites a nm².", "collisions_per_site_and_s_at_10_Pa": [57000.0, 52000.0, 48000.0], "log10_chance_per_collision": {"rev-vdW-DF2": [-10.5, -9.1, -8.0], "r²SCAN+rVV10": [-9.5, -8.2, -7.3], "optB88-vdW": [-11.0, -9.4, -8.3], "RPBE": [-13.1, -11.2, -9.8], "range": [3.6, 3.0, 2.5], "range_without_RPBE": [1.5, 1.2, 1.0]}}}, "in_rev-vdW-DF2": {"apart": {"H2*": "no bond to the slab", "H*": "H to 1 Ti"}, "along_the_path": {"before": {"eV_against_the_top_on_the_structures_mesh": -0.9, "parting_H1–H2_Å": 0.76, "bonded": "no bond to the slab"}, "top": {"eV_against_the_top_on_the_structures_mesh": 0.0, "parting_H1–H2_Å": 1.19, "bonded": "H to 1 N and 1 Ti; H to 1 Ti"}, "after": {"eV_against_the_top_on_the_structures_mesh": -0.06, "parting_H1–H2_Å": 1.63, "bonded": "H to 1 N and 1 Ti; H to 1 Ti"}}, "at_the_top": {"bonds_to_the_slab_Å": {"H1–N(s)": [1.22], "H1–Ti(s)": [1.94], "H2–Ti(s)": [1.89]}, "bader_charge_e": -0.14, "bader_charges_e": {"H1": 0.3, "H2": -0.44}, "work_function_eV": {"clean": 3.17, "with_it": 3.44}, "d_band_centre_of_the_bonded_atoms_when_clean_eV": 0.79, "largest_move_of_a_slab_atom_Å": 0.13, "wavenumbers_cm-1": "1003i 520 941 1042 1304 1617", "structure_Å": "H1 0.00 0.00 1.09; H2 0.19 -0.97 1.75; Ti(s) 0.30 -1.54 -0.05; N(s) -0.13 0.65 0.06"}}, "run_times": ["a search for a fragment's poses with the learned potential PET-MAD (98 atoms): 130 s on 16 vCPUs (AMD EPYC).", "a search for a step's saddles with the learned potential PET-MAD (98 atoms): 1,043 s on 16 vCPUs (Intel Xeon).", "rev-vdW-DF2 search for a saddle and its ends in our DFT code, with the learned potential PET-MAD choosing the steps (98 atoms): 406 s on 16 vCPUs (AMD EPYC).", "rev-vdW-DF2 relaxation of a slab in our DFT code (96 atoms): 72 s on 16 vCPUs (Intel Xeon).", "rev-vdW-DF2 single point on a slab in our DFT code, with a search for lower electronic states, 3 runs (96 to 98 atoms): 50 to 317 s each on 16 vCPUs (AMD EPYC, Intel Xeon).", "r²SCAN+rVV10 single point on a slab in our DFT code, with a search for lower electronic states, 2 runs (96 to 98 atoms): 131 to 160 s each on 16 vCPUs (AMD EPYC).", "optB88-vdW single point on a slab in our DFT code, with a search for lower electronic states, 2 runs (96 to 98 atoms): 43 to 105 s each on 16 vCPUs (AMD EPYC, Intel Xeon).", "RPBE single point on a slab in our DFT code, with a search for lower electronic states, 2 runs (96 to 98 atoms): 37 to 47 s each on 16 vCPUs (AMD EPYC, Intel Xeon).", "searches for saddles and their ends with a learned potential, and not DFT (98 atoms): 12 s on one shared H100.", "rev-vdW-DF2 force constants of an adsorbate by finite differences in our DFT code (98 atoms): 122 s on 16 vCPUs (AMD EPYC)."]}